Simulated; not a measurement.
{"property": "adsorption energy", "adsorbate": "SiPh(OMe)3", "adsorbate_name": "trimethoxy(phenyl)silane", "adsorbate_formula": "C9H14O3Si", "surface": "W(110), with half a layer of O in threefold hollows (2×1)", "definition": "The energy of the slab with one adsorbate, less those of the relaxed clean slab and the free adsorbate, so that a negative one means binding. It has no zero-point, thermal or spin–orbit term.", "method": "Plane-wave PAW DFT, with a dipole correction and Gaussian smearing of 0.2 eV, extrapolated to none. r²SCAN+rVV10 relaxed the slabs at a cutoff of 570 eV with a shifted 2×2 mesh, and their energies are single points with a shifted 3×3 mesh. rev-vdW-DF2 and vdW-DF2 each relaxed the lowest structure and its references again, with no search of its own (so a looser form may be lower in it) and with the slab scaled to its own lattice, at 510 eV (570 for vdW-DF2). The free adsorbate is in a box, at Γ with 0.01 eV of smearing, relaxed from a conformer that the learned potential OrbMol chose. The DFT code's cutoffs are the middle of a smooth edge, and its single points have its search for lower electronic states. The slab's runs have no spin.", "slab": "The slab was cut from the bulk crystal, with 4 atomic layers. The lowest 2 are held at the bulk's places. Its pattern was then repeated in a wider cell. Its cell has 96 W and 12 O, and one adsorbate on one side, which is 0.59 per nm².", "search": "The learned potential PET-MAD with D3 and another learned potential proposed poses from 240 starts and 64 further moves. DFT took a few steps in 10 trials, and went on to relax 5. The search was for the whole molecule, and didn't look for its reactions, whose products may lie much lower. Starts were put in contact, so a barrier may lie between the gas and a structure here.", "known_errors": "This sort of face wasn't checked against measurements. On others r²SCAN+rVV10 mostly bound small adsorbates too strongly, with mean errors of 23% for atoms, radicals and CO on bare metals, 31% for other molecules there and 41% on bare conducting compounds. Against the RPA on its own structures, on Cu, Ru, Mo and TiN, r²SCAN+rVV10 bound molecules more strongly by 0.42 eV on average (44%, in 38 cases), and atoms and radicals by 0.45 eV (12%, in 17). rev-vdW-DF2 did so by 21% and 13%. In 70 random cases, two searches that were at least as thorough as this one differed by over 0.05 eV in five (by up to 1.2 eV, or about 50%), and in a sixth only one of them found a minimum with the molecule whole. So a lower structure is missed in a few per cent or more. In 25 cases, 1.3 to 2 times the area moved the energy by 0.02 eV on average (1%), and 0.19 at most. On ten metallic faces two more held layers moved CO's and O's energies by 0.06 eV on average (2%), and by 0.13 at most.", "adsorption_energy_eV": {"r²SCAN+rVV10": -1.59, "rev-vdW-DF2": -1.28, "vdW-DF2": -1.04}, "agreement": "The 3 functionals agree on the sign. They span 0.55 eV, or 35% of r²SCAN+rVV10's value.", "log10_of_the_desorption_rate_per_s": {"about": "Only an estimate, which takes the binding energy for the barrier. Its prefactor of 1e16 per second is assumed, and could be off by two or three powers of ten. Each 0.1 eV of error in the energy is about another, and r²SCAN+rVV10 mostly binds too strongly, so the true rate is probably higher, and may lie outside the range. A reaction may come first.", "150 °C": {"r²SCAN+rVV10": -3, "range_over_the_functionals": [-3, 4]}, "300 °C": {"r²SCAN+rVV10": 2, "range_over_the_functionals": [2, 7]}}, "in_r²SCAN+rVV10": {"geometry": {"about": "A bond here is a distance within 0.4 Å of the sum of two covalent radii, or 0.3 Å with H.", "binding": "2 of its O are each bonded to 1 W of the surface.", "bonds_to_the_surface": {"adsorbate O (which had bonds to 1 C and 1 Si) to surface W (which had 1 O among its neighbours)": {"ang": [2.43, 2.46], "bond_index_ICOBI": [0.18, 0.17]}}, "height_of_its_lowest_O_over_the_outermost_O_ang": 1.27, "its_most_changed_bonds_free_and_adsorbed_ang": {"Si–O": [[1.629, 1.671], [1.637, 1.67], [1.626, 1.623]], "C–O": [[1.419, 1.454], [1.42, 1.451], [1.422, 1.434]]}, "largest_move_in_the_slab_but_for_H_ang": {"O": 0.11}, "shortest_distance_to_its_periodic_images_ang": 6.06}, "parts_of_the_energy_eV": {"straining_the_slab": 0.22, "straining_the_adsorbate": 0.39, "between_its_periodic_images_without_the_slab": 0.0, "joining_the_two_in_those_shapes": -2.2}, "rVV10's_term_within_the_whole_eV": -1.04, "bader_charges_e": {"net_on_the_adsorbate's_atoms": 0.07, "at_its_closest_bonds_before_and_after": {"adsorbate O (which had bonds to 1 C and 1 Si)": [-1.41, -1.39], "surface W (which had 1 O among its neighbours)": [0.39, 0.52]}}, "dipole_of_the_free_adsorbate_debye": 0.9, "work_function_clean_and_covered_eV": [5.13, 4.2], "d_band_centre_of_the_clean_site_from_the_fermi_level_eV": {"W": -0.18}, "other_relaxed_structures": [{"binding": "2 of its O are each bonded to 1 W of the surface.", "closest_bonds": ["adsorbate O (which had bonds to 1 C and 1 Si) to surface W (which had 1 O among its neighbours), 2.42 Å", "adsorbate O (which had bonds to 1 C and 1 Si) to surface W (which had 1 O among its neighbours), 2.50 Å"], "energy_from_the_same_zero_eV": -1.55}, {"binding": "Its O is near enough to the surface's W for a long or partial bond.", "closest_bonds": ["adsorbate O (which had bonds to 1 C and 1 Si) to surface W (which had 2 O among its neighbours), 2.85 Å"], "energy_from_the_same_zero_eV": -1.37}, {"binding": "It is split into C8H11O2Si (bonded to the surface's O) and CH3O (bonded to the surface's W). Within the adsorbate 1 Si–O bond opened.", "energy_from_the_same_zero_eV": -1.34}], "structure": {"about": "In Å, from the slab's nearest atom, with z along the outward normal.", "cell_ang": [[13.78, 0.0, 0.0], [-3.989, 12.308, 0.0], [0.0, 0.0, 32.0]], "adsorbate": ["Si 0.94 -1.19 3.34", "C 3.64 -0.66 3.89", "C 4.77 0.16 3.97", "C 4.62 1.54 3.97", "C 3.35 2.10 3.92", "C 2.23 1.29 3.84", "C 2.36 -0.11 3.81", "H 3.79 -1.73 3.84", "H 5.75 -0.29 4.01", "H 5.50 2.18 3.99", "H 3.23 3.18 3.91", "H 1.26 1.75 3.76", "C 1.96 -3.64 3.06", "O 1.42 -2.47 2.38", "H 1.87 -3.51 4.14", "H 1.39 -4.51 2.75", "H 3.01 -3.75 2.78", "C -0.97 -2.64 4.50", "O 0.18 -1.79 4.64", "H -1.16 -3.10 5.47", "H -0.79 -3.43 3.75", "H -1.84 -2.07 4.19", "C -1.09 0.49 3.08", "O -0.20 -0.43 2.39", "H -0.97 0.38 4.16", "H -0.85 1.51 2.78", "H -2.11 0.25 2.80"], "nearest_atoms_of_the_slab": ["W 0.00 0.00 0.00", "O -0.41 -4.83 1.12", "W 1.81 -2.07 -0.02", "O -0.77 3.39 1.10", "O 4.65 -2.77 1.12", "O 1.09 1.43 1.09", "O 2.88 -0.65 1.08", "O -4.03 -0.71 1.12", "O 1.40 -6.87 1.11", "W 1.23 -5.17 -0.06", "W 3.64 -4.08 -0.10", "O -2.22 -2.77 1.12", "W -1.80 2.09 -0.10", "W -2.40 -1.06 -0.05", "O 6.11 3.39 1.12", "W -0.59 -3.12 -0.05", "W -4.20 1.01 -0.04", "W 0.89 3.08 -0.06", "O 4.30 5.45 1.11", "O 7.93 1.34 1.12"]}}, "as_the_other_functionals_relaxed_it": {"rev-vdW-DF2": {"lattice_longer_by_percent": 0.3, "bond_from_its_O_to_W_ang": 2.46}, "vdW-DF2": {"lattice_longer_by_percent": 2.7, "binding": "Its O is near enough to the surface's W for a long or partial bond.", "distance_from_its_O_to_W_ang": 2.89}}, "orbital_levels_from_the_vacuum_eV": {"about": "An empty level within 1.2 eV of the vacuum is left out.", "r²SCAN+rVV10": {"free_adsorbate": {"highest_filled": -6.49, "lowest_empty": -1.35}}}, "runs_below": "They are those on the slab with its adsorbate, and any that ran out of memory. The references' had like inputs, and are left out with their warnings. The first steps were stopped after six on purpose, which the DFT code can call a failure.", "run_times": ["relaxations with a learned potential, and not DFT (135 atoms): 64 s on one shared H100.", "search for poses with the learned potential PET-MAD-S 1.6.0 and D3 (135 atoms): 1,806 s on 16 vCPUs (Intel Xeon).", "run in the DFT code that needed more memory, 9 runs: 116 to 506 s each on 8 vCPUs (AMD EPYC, Intel Xeon).", "r²SCAN+rVV10 first steps from several poses in the DFT code, 3 runs (135 atoms): 1,290 to 4,876 s each on 16 vCPUs (AMD EPYC, Intel Xeon).", "r²SCAN+rVV10 relaxation, 5 runs (135 atoms): 1,041 to 4,632 s each on 16 vCPUs (AMD EPYC, Intel Xeon).", "r²SCAN+rVV10 single point, 5 runs (135 atoms): 298 to 647 s each on 32 vCPUs (AMD EPYC, Intel Xeon).", "rev-vdW-DF2 relaxation (135 atoms): 847 s on 16 vCPUs (AMD EPYC).", "rev-vdW-DF2 single point (135 atoms): 96 s on 32 vCPUs (AMD EPYC).", "vdW-DF2 relaxation (135 atoms): 3,419 s on 16 vCPUs (Intel Xeon).", "vdW-DF2 single point (135 atoms): 184 s on 32 vCPUs (Intel Xeon)."]}